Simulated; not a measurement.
{"material": "amorphous Sr₀.₈Hf₀.₂O₁.₂ on InGaP₂", "family": "amorphous insulators on silicon, germanium and other cubic channels", "design": {"channel": "InGaP2", "host": "Sr", "guest": "Hf", "share": 0.2, "nitrogen": 0}, "what": "one periodic stack of amorphous Sr₀.₈Hf₀.₂O₁.₂ and InGaP₂(001), with two interfaces", "formula": "Ga24Hf12In24Sr48O84P40", "method": "A stack is periodic, with two abrupt interfaces on InGaP₂(001), and has no native oxide, interlayer, hydrogen or fixed charge. Both of the channel's faces end in Ga and In. The insulator has just enough extra anions to take the electrons of the faces' cut bonds. The channel is an unstrained, ordered cell of eight atoms, and not a random alloy. The insulator was melted and quenched between the faces by the learned potential PET-MAD, with every mass set to 25 u, under restraints that keep the channel whole, its back bonds free of anions, the anions apart and the film unpolarised. Then r²SCAN relaxed it for up to about eight steps at one k-point, with the channel's inner planes held, and lined up the two sides by the potentials at their atoms. The insulator's edges are medians over 6 cells of the glass alone, which PET-MAD quenched and r²SCAN relaxed. They are from PBE0 with 1/ε∞ of exact exchange, in one snapshot of PET-MAD's zero-point and 300 K vibrations. The channel's edges are HSE06's at r²SCAN's lattice, with the valence edge raised as spin–orbit coupling raises r²SCAN's. The code is our DFT code, but for the channel's lattice and spin–orbit shift and the glass's ε∞, which are VASP's.", "check_against_measurements": {"summary": "This method failed its check, against internal photoemission from one group on 12 channels and photoemission from seven groups on silicon. Between channels, a change in the insulator's conduction edge over the channel's valence edge was 0.68 eV off (root mean square), where 0.5 was allowed and predicting no change gives 0.70. A change of insulator was 0.69 eV off for electrons, against 0.64, and 0.87 for holes, against 0.92. Without silica, both were about twice as far off as predicting no change. Against internal photoemission, the conduction edges of insulators other than silica lay 0.5 eV too low on silicon, on average, and 0.5 eV too high on germanium. Barriers for holes were 0.7 eV too high on average, and Al₂O₃'s and HfO₂'s on silicon 0.9 to 2.3 eV too high. Nine of the alloy channels weren't compared, SiGe among them. The channel's gap, which the barrier for electrons subtracts, is unchecked, as are the density, the permittivity and the bonds.", "properties": {}}, "caveats": ["The potential feels no long-range field, and it sets where the ions near the interface end up, and so the interface's dipole. Melting eight pairs again in r²SCAN moved their mean barriers by up to 0.7 eV, and the standard errors leave that out.", "A stack has a gap if r²SCAN gives it over 0.3 eV at its one k-point. The others are averaged in, and the mean is unsound if they are the majority.", "By our own rule, a cell is partly crystallised if its cations' strongest Bragg peak is over half a perfect crystal's. Glassy ones have 0.15 to 0.4 of it, and some lie between.", "The hybrid's gaps of these glasses can miss those of real films by about 2 eV either way. Silica's is 9.9 eV against a measured 8.9 (Afanas'ev and Stesmans, 2000)."], "this_stack": {"electron_barrier_ev": 1.087, "hole_barrier_ev": 1.989, "r2scan_gap_at_one_k_point_ev": 1.857}, "mean_of_all_stacks": {"electron_barrier_ev": 1.341, "hole_barrier_ev": 1.735, "percent_with_a_gap": 100.0}, "partly_crystallised": false, "strongest_bragg_peak_of_the_cations": 0.302, "mean_atom_of_the_channel_faces": {"bonds_to_insulator_anions": 2.125, "bonds_to_insulator_cations": 0.0, "bonds_along_the_face": 0.0, "share_with_under_four_bonds": 0.0}, "largest_force_left_ev_angstrom": 0.111, "quench_ps": 13.8, "structure_from_learned_potential": {"lattice_angstrom": [[11.355, 0.0, 0.0], [0.0, 11.355, 0.0], [0.0, 0.0, 36.659]], "sites_fractional": [["Ga", 0.9842, 0.9949, 0.3872], ["In", 0.2778, 0.2746, 0.394], ["Ga", 0.0284, 0.5106, 0.3854], ["In", 0.2517, 0.7584, 0.3972], ["Ga", 0.4925, 0.9965, 0.3836], ["In", 0.7093, 0.1997, 0.3964], ["Ga", 0.477, 0.4989, 0.3854], ["In", 0.7711, 0.7597, 0.3861], ["P", 0.1261, 0.368, 0.3495], ["P", 0.3832, 0.1342, 0.3499], ["P", 0.1138, 0.8725, 0.3521], ["P", 0.3765, 0.6372, 0.3499], ["P", 0.6111, 0.3654, 0.3542], ["P", 0.8796, 0.1354, 0.3519], ["P", 0.6138, 0.8647, 0.3487], ["P", 0.8918, 0.6201, 0.3482], ["Ga", 0.0005, 0.2518, 0.311], ["In", 0.2473, 1.0, 0.312], ["Ga", 0.0033, 0.751, 0.3101], ["In", 0.2506, 0.5024, 0.3104], ["Ga", 0.5006, 0.251, 0.3101], ["In", 0.7515, 0.0008, 0.3114], ["Ga", 0.4982, 0.7477, 0.3096], ["In", 0.7467, 0.4943, 0.3116], ["P", 0.1144, 0.125, 0.271], ["P", 0.3856, 0.375, 0.271], ["P", 0.1144, 0.625, 0.271], ["P", 0.3856, 0.875, 0.271], ["P", 0.6144, 0.125, 0.271], ["P", 0.8856, 0.375, 0.271], ["P", 0.6144, 0.625, 0.271], ["P", 0.8856, 0.875, 0.271], ["Ga", 0.0, 0.0, 0.2323], ["In", 0.25, 0.25, 0.2323], ["Ga", 0.0, 0.5, 0.2323], ["In", 0.25, 0.75, 0.2323], ["Ga", 0.5, 0.0, 0.2323], ["In", 0.75, 0.25, 0.2323], ["Ga", 0.5, 0.5, 0.2323], ["In", 0.75, 0.75, 0.2323], ["P", 0.1144, 0.375, 0.1936], ["P", 0.3856, 0.125, 0.1936], ["P", 0.1144, 0.875, 0.1936], ["P", 0.3856, 0.625, 0.1936], ["P", 0.6144, 0.375, 0.1936], ["P", 0.8856, 0.125, 0.1936], ["P", 0.6144, 0.875, 0.1936], ["P", 0.8856, 0.625, 0.1936], ["Ga", 0.0, 0.25, 0.1549], ["In", 0.25, 0.0, 0.1549], ["Ga", 0.0, 0.75, 0.1549], ["In", 0.25, 0.5, 0.1549], ["Ga", 0.5, 0.25, 0.1549], ["In", 0.75, 0.0, 0.1549], ["Ga", 0.5, 0.75, 0.1549], ["In", 0.75, 0.5, 0.1549], ["P", 0.1144, 0.125, 0.1162], ["P", 0.3856, 0.375, 0.1162], ["P", 0.1144, 0.625, 0.1162], ["P", 0.3856, 0.875, 0.1162], ["P", 0.6144, 0.125, 0.1162], ["P", 0.8856, 0.375, 0.1162], ["P", 0.6144, 0.625, 0.1162], ["P", 0.8856, 0.875, 0.1162], ["Ga", 0.0035, 0.9946, 0.0764], ["In", 0.2524, 0.2521, 0.076], ["Ga", 0.9949, 0.505, 0.0761], ["In", 0.243, 0.7559, 0.0775], ["Ga", 0.4988, 0.0027, 0.0798], ["In", 0.7525, 0.2495, 0.0753], ["Ga", 0.5029, 0.4907, 0.0777], ["In", 0.7573, 0.7454, 0.0769], ["P", 0.1139, 0.3841, 0.0386], ["P", 0.3984, 0.1287, 0.039], ["P", 0.1262, 0.8855, 0.0347], ["P", 0.3668, 0.6059, 0.0437], ["P", 0.6212, 0.3804, 0.0341], ["P", 0.8849, 0.1107, 0.0371], ["P", 0.607, 0.8708, 0.0451], ["P", 0.8885, 0.6364, 0.0295], ["Ga", 0.0281, 0.2286, 0.0062], ["In", 0.2899, 0.9986, 0.9957], ["Ga", 0.0218, 0.7697, 0.9909], ["In", 0.2154, 0.5372, 0.9975], ["Ga", 0.5259, 0.2268, 0.9977], ["In", 0.7276, 0.9899, 0.0025], ["Ga", 0.478, 0.7425, 0.0142], ["In", 0.7151, 0.5454, 0.994], ["O", 0.6713, 0.864, 0.8885], ["Hf", 0.229, 0.4282, 0.6409], ["Sr", 0.2191, 0.849, 0.9207], ["Sr", 0.7623, 0.48, 0.4302], ["O", 0.4718, 0.2845, 0.9534], ["O", 0.9119, 0.8378, 0.4968], ["Sr", 0.7239, 0.4322, 0.864], ["Sr", 0.4936, 0.8764, 0.6154], ["Sr", 0.0283, 0.085, 0.9335], ["O", 0.3112, 0.202, 0.8738], ["O", 0.1936, 0.4923, 0.6909], ["O", 0.0437, 0.7895, 0.6641], ["O", 0.9754, 0.4321, 0.4262], ["Sr", 0.5983, 0.6224, 0.7717], ["Sr", 0.294, 0.117, 0.6542], ["Sr", 0.0291, 0.218, 0.5578], ["Hf", 0.4917, 0.3367, 0.6203], ["O", 0.3411, 0.9966, 0.8162], ["O", 0.8837, 0.7827, 0.8751], ["Hf", 0.434, 0.8235, 0.713], ["Sr", 0.9926, 0.2034, 0.6711], ["O", 0.1268, 0.7819, 0.5384], ["Sr", 0.6861, 0.9959, 0.6946], ["O", 0.1364, 0.0535, 0.529], ["O", 0.8824, 0.3739, 0.6519], ["O", 0.5573, 0.4931, 0.8249], ["O", 0.6821, 0.4843, 0.4922], ["O", 0.8328, 0.0507, 0.9136], ["Sr", 0.039, 0.3532, 0.8411], ["Sr", 0.7648, 0.3824, 0.7048], ["O", 0.959, 0.2797, 0.9642], ["Sr", 0.494, 0.2391, 0.718], ["Sr", 0.4808, 0.4909, 0.4738], ["Hf", 0.07, 0.9005, 0.7046], ["O", 0.8911, 0.3127, 0.889], ["Sr", 0.7435, 0.0569, 0.5774], ["Sr", 0.5316, 0.817, 0.9378], ["O", 0.6384, 0.3447, 0.6521], ["O", 0.8342, 0.3307, 0.8106], ["O", 0.6305, 0.1204, 0.9758], ["O", 0.3833, 0.4791, 0.615], ["O", 0.8872, 0.082, 0.5214], ["O", 0.0421, 0.8057, 0.75], ["O", 0.839, 0.5599, 0.6026], ["Sr", 0.1697, 0.3448, 0.7447], ["O", 0.4284, 0.1905, 0.6037], ["O", 0.1132, 0.6555, 0.9667], ["Sr", 0.5636, 0.9744, 0.7851], ["O", 0.1265, 0.6173, 0.4094], ["O", 0.2125, 0.7174, 0.8682], ["O", 0.9319, 0.9156, 0.5806], ["Sr", 0.797, 0.7764, 0.6069], ["Sr", 0.4849, 0.4966, 0.9392], ["Sr", 0.1774, 0.7932, 0.6064], ["Hf", 0.2312, 0.5726, 0.9002], ["O", 0.4508, 0.0125, 0.7137], ["O", 0.3897, 0.6749, 0.9139], ["Sr", 0.6376, 0.31, 0.7896], ["O", 0.0691, 0.5213, 0.8833], ["Sr", 0.9551, 0.4692, 0.9346], ["Hf", 0.2226, 0.0824, 0.8451], ["O", 0.8421, 0.5842, 0.7162], ["Sr", 0.272, 0.0487, 0.7547], ["O", 0.37, 0.4202, 0.4161], ["Hf", 0.2814, 0.7462, 0.5102], ["O", 0.1313, 0.002, 0.8826], ["O", 0.1356, 0.0721, 0.702], ["O", 0.9849, 0.8664, 0.9508], ["O", 0.2128, 0.2409, 0.445], ["O", 0.7271, 0.4728, 0.9408], ["O", 0.3341, 0.0279, 0.9402], ["Sr", 0.9079, 0.4889, 0.7702], ["O", 0.581, 0.7843, 0.8191], ["Sr", 0.0006, 0.2282, 0.4532], ["O", 0.6049, 0.4097, 0.5831], ["O", 0.1353, 0.5458, 0.6126], ["O", 0.1511, 0.1421, 0.9855], ["O", 0.2543, 0.8538, 0.7174], ["Sr", 0.7514, 0.69, 0.503], ["O", 0.2921, 0.9591, 0.6154], ["O", 0.4648, 0.6875, 0.4981], ["O", 0.7911, 0.6879, 0.4377], ["O", 0.8634, 0.9029, 0.406], ["Hf", 0.7436, 0.8117, 0.8376], ["O", 0.5467, 0.9946, 0.5581], ["O", 0.682, 0.1532, 0.7467], ["O", 0.6061, 0.0599, 0.4142], ["Sr", 0.8095, 0.143, 0.8536], ["O", 0.2612, 0.4659, 0.9474], ["Sr", 0.5249, 0.7791, 0.4397], ["O", 0.1505, 0.2753, 0.6313], ["Sr", 0.335, 0.0535, 0.5583], ["O", 0.6385, 0.8679, 0.4875], ["Sr", 0.1713, 0.464, 0.4575], ["Sr", 0.9755, 0.5729, 0.6609], ["Hf", 0.5248, 0.853, 0.528], ["Hf", 0.8267, 0.8792, 0.9187], ["Sr", 0.7648, 0.2516, 0.9414], ["Sr", 0.0327, 0.6879, 0.8371], ["Sr", 0.1927, 0.656, 0.7405], ["O", 0.6073, 0.8332, 0.7354], ["Sr", 0.0736, 0.5502, 0.5495], ["Sr", 0.4586, 0.5361, 0.6903], ["O", 0.4623, 0.7449, 0.6673], ["O", 0.5671, 0.6489, 0.981], ["Sr", 0.3975, 0.3415, 0.8292], ["O", 0.9616, 0.2979, 0.7303], ["O", 0.3552, 0.2514, 0.7665], ["O", 0.1103, 0.1622, 0.8114], ["O", 0.7718, 0.9626, 0.8127], ["Sr", 0.7853, 0.3193, 0.5134], ["O", 0.3307, 0.4791, 0.8705], ["O", 0.3699, 0.9144, 0.5042], ["Sr", 0.4229, 0.6724, 0.846], ["O", 0.3823, 0.8355, 0.9859], ["Sr", 0.4873, 0.5866, 0.564], ["O", 0.3814, 0.908, 0.4095], ["O", 0.3818, 0.33, 0.6685], ["O", 0.106, 0.5029, 0.788], ["O", 0.0055, 0.3719, 0.5147], ["O", 0.3749, 0.7689, 0.5619], ["O", 0.046, 0.0243, 0.4328], ["Sr", 0.834, 0.7789, 0.7428], ["Sr", 0.4987, 0.1246, 0.9049], ["O", 0.9015, 0.9755, 0.7116], ["O", 0.826, 0.2685, 0.5799], ["Sr", 0.0018, 0.7756, 0.4422], ["Sr", 0.269, 0.2509, 0.9401], ["O", 0.2247, 0.7821, 0.4568], ["O", 0.6319, 0.7489, 0.562], ["O", 0.7308, 0.8581, 0.9633], ["O", 0.4078, 0.6707, 0.7418], ["Sr", 0.783, 0.9995, 0.4637], ["Hf", 0.0003, 0.9361, 0.532], ["Sr", 0.8978, 0.1267, 0.7623], ["O", 0.8175, 0.6807, 0.8053], ["Sr", 0.2483, 0.014, 0.4573], ["O", 0.6201, 0.2388, 0.863], ["O", 0.5842, 0.4328, 0.7366], ["O", 0.5622, 0.5755, 0.4204], ["Hf", 0.7701, 0.3999, 0.6107], ["O", 0.7798, 0.2365, 0.4477], ["O", 0.2509, 0.5678, 0.5108], ["O", 0.6924, 0.9431, 0.6324]]}, "structure_after_r2scan": {"lattice_angstrom": [[11.355, 0.0, 0.0], [0.0, 11.355, 0.0], [0.0, 0.0, 36.659]], "sites_fractional": [["Ga", 0.9818, 0.9967, 0.3853], ["In", 0.2774, 0.2827, 0.3939], ["Ga", 0.0284, 0.5132, 0.3853], ["In", 0.2481, 0.7599, 0.3961], ["Ga", 0.4911, 0.0007, 0.3818], ["In", 0.7084, 0.2039, 0.3947], ["Ga", 0.4803, 0.504, 0.384], ["In", 0.7692, 0.7608, 0.3869], ["P", 0.1245, 0.3702, 0.3489], ["P", 0.3805, 0.139, 0.3493], ["P", 0.1117, 0.8728, 0.3508], ["P", 0.3752, 0.64, 0.349], ["P", 0.6109, 0.3674, 0.3528], ["P", 0.8786, 0.1385, 0.3506], ["P", 0.6132, 0.8656, 0.3484], ["P", 0.8906, 0.6227, 0.3479], ["Ga", 0.001, 0.2528, 0.3106], ["In", 0.2477, 0.0007, 0.312], ["Ga", 0.0023, 0.7507, 0.3098], ["In", 0.2507, 0.5024, 0.3103], ["Ga", 0.5002, 0.2517, 0.3098], ["In", 0.7516, 0.0004, 0.3116], ["Ga", 0.4986, 0.7485, 0.3093], ["In", 0.7476, 0.4952, 0.3117], ["P", 0.1144, 0.125, 0.271], ["P", 0.3856, 0.375, 0.271], ["P", 0.1144, 0.625, 0.271], ["P", 0.3856, 0.875, 0.271], ["P", 0.6144, 0.125, 0.271], ["P", 0.8856, 0.375, 0.271], ["P", 0.6144, 0.625, 0.271], ["P", 0.8856, 0.875, 0.271], ["Ga", 0.0, 0.0, 0.2323], ["In", 0.25, 0.25, 0.2323], ["Ga", 0.0, 0.5, 0.2323], ["In", 0.25, 0.75, 0.2323], ["Ga", 0.5, 0.0, 0.2323], ["In", 0.75, 0.25, 0.2323], ["Ga", 0.5, 0.5, 0.2323], ["In", 0.75, 0.75, 0.2323], ["P", 0.1144, 0.375, 0.1936], ["P", 0.3856, 0.125, 0.1936], ["P", 0.1144, 0.875, 0.1936], ["P", 0.3856, 0.625, 0.1936], ["P", 0.6144, 0.375, 0.1936], ["P", 0.8856, 0.125, 0.1936], ["P", 0.6144, 0.875, 0.1936], ["P", 0.8856, 0.625, 0.1936], ["Ga", 0.0, 0.25, 0.1549], ["In", 0.25, 0.0, 0.1549], ["Ga", 0.0, 0.75, 0.1549], ["In", 0.25, 0.5, 0.1549], ["Ga", 0.5, 0.25, 0.1549], ["In", 0.75, 0.0, 0.1549], ["Ga", 0.5, 0.75, 0.1549], ["In", 0.75, 0.5, 0.1549], ["P", 0.1144, 0.125, 0.1162], ["P", 0.3856, 0.375, 0.1162], ["P", 0.1144, 0.625, 0.1162], ["P", 0.3856, 0.875, 0.1162], ["P", 0.6144, 0.125, 0.1162], ["P", 0.8856, 0.375, 0.1162], ["P", 0.6144, 0.625, 0.1162], ["P", 0.8856, 0.875, 0.1162], ["Ga", 0.0035, 0.9965, 0.0758], ["In", 0.2534, 0.2499, 0.0757], ["Ga", 0.9963, 0.5051, 0.0762], ["In", 0.2457, 0.7523, 0.0774], ["Ga", 0.4999, 0.0011, 0.08], ["In", 0.7528, 0.2486, 0.0754], ["Ga", 0.5013, 0.4926, 0.0772], ["In", 0.7556, 0.7465, 0.0769], ["P", 0.1159, 0.385, 0.0384], ["P", 0.3988, 0.1223, 0.0388], ["P", 0.1285, 0.8832, 0.0349], ["P", 0.3707, 0.6095, 0.0407], ["P", 0.6198, 0.3792, 0.0344], ["P", 0.8828, 0.1122, 0.0355], ["P", 0.6054, 0.8705, 0.044], ["P", 0.8905, 0.6378, 0.031], ["Ga", 0.0303, 0.2296, 0.0053], ["In", 0.2888, 0.9918, 0.995], ["Ga", 0.0202, 0.7692, 0.9922], ["In", 0.2144, 0.5367, 0.9959], ["Ga", 0.5272, 0.2223, 0.9986], ["In", 0.7237, 0.9893, 0.0008], ["Ga", 0.4823, 0.7461, 0.0095], ["In", 0.7232, 0.5417, 0.9955], ["O", 0.6778, 0.8867, 0.887], ["Hf", 0.2397, 0.4495, 0.6384], ["Sr", 0.2091, 0.8354, 0.9221], ["Sr", 0.7644, 0.4828, 0.4285], ["O", 0.4582, 0.2738, 0.9559], ["O", 0.9098, 0.8513, 0.4957], ["Sr", 0.7194, 0.4283, 0.8632], ["Sr", 0.4986, 0.8929, 0.614], ["Sr", 0.0515, 0.0729, 0.9331], ["O", 0.3034, 0.1905, 0.8779], ["O", 0.2105, 0.5154, 0.6893], ["O", 0.0652, 0.8116, 0.6647], ["O", 0.9745, 0.4299, 0.4248], ["Sr", 0.6157, 0.6401, 0.7666], ["Sr", 0.305, 0.1365, 0.6514], ["Sr", 0.037, 0.2339, 0.5561], ["Hf", 0.5018, 0.3572, 0.6168], ["O", 0.3504, 0.0122, 0.8149], ["O", 0.8822, 0.7796, 0.8772], ["Hf", 0.4441, 0.8506, 0.7118], ["Sr", 0.0047, 0.2359, 0.67], ["O", 0.126, 0.801, 0.537], ["Sr", 0.6997, 0.0173, 0.6928], ["O", 0.1378, 0.0679, 0.5263], ["O", 0.8938, 0.4083, 0.6486], ["O", 0.565, 0.4855, 0.8198], ["O", 0.6826, 0.4909, 0.4895], ["O", 0.8517, 0.0578, 0.9132], ["Sr", 0.055, 0.3654, 0.8414], ["Sr", 0.7726, 0.4069, 0.7011], ["O", 0.9877, 0.2819, 0.9596], ["Sr", 0.5113, 0.2566, 0.7102], ["Sr", 0.483, 0.497, 0.4715], ["Hf", 0.0812, 0.9289, 0.704], ["O", 0.8916, 0.3236, 0.8861], ["Sr", 0.7454, 0.0744, 0.5764], ["Sr", 0.5453, 0.7812, 0.929], ["O", 0.6503, 0.3615, 0.6477], ["O", 0.834, 0.3289, 0.8061], ["O", 0.6332, 0.1242, 0.9737], ["O", 0.3908, 0.4988, 0.6114], ["O", 0.8906, 0.0999, 0.5175], ["O", 0.0544, 0.8369, 0.7496], ["O", 0.8535, 0.5737, 0.5908], ["Sr", 0.1915, 0.3797, 0.7454], ["O", 0.4381, 0.213, 0.5985], ["O", 0.1094, 0.6559, 0.9677], ["Sr", 0.5551, 0.9643, 0.7933], ["O", 0.1247, 0.6197, 0.4096], ["O", 0.2349, 0.7125, 0.8694], ["O", 0.9273, 0.9359, 0.5778], ["Sr", 0.7981, 0.7897, 0.6029], ["Sr", 0.4935, 0.4805, 0.9474], ["Sr", 0.1887, 0.8093, 0.6051], ["Hf", 0.2475, 0.5551, 0.8938], ["O", 0.4622, 0.0372, 0.7044], ["O", 0.4286, 0.6169, 0.9028], ["Sr", 0.6346, 0.3275, 0.7812], ["O", 0.0733, 0.5343, 0.8831], ["Sr", 0.9603, 0.4791, 0.9334], ["Hf", 0.2224, 0.0779, 0.8454], ["O", 0.8512, 0.6133, 0.7175], ["Sr", 0.2857, 0.079, 0.753], ["O", 0.3766, 0.4229, 0.4147], ["Hf", 0.2794, 0.756, 0.5094], ["O", 0.1255, 0.9782, 0.8769], ["O", 0.1474, 0.1001, 0.7002], ["O", 0.9878, 0.866, 0.9513], ["O", 0.2126, 0.2467, 0.4446], ["O", 0.7344, 0.4673, 0.9429], ["O", 0.2983, 0.0276, 0.9393], ["Sr", 0.9144, 0.507, 0.7701], ["O", 0.5873, 0.7756, 0.8216], ["Sr", 0.9998, 0.2256, 0.4525], ["O", 0.6148, 0.4309, 0.5797], ["O", 0.1431, 0.5703, 0.6129], ["O", 0.1523, 0.1366, 0.9895], ["O", 0.268, 0.8849, 0.7186], ["Sr", 0.7519, 0.6965, 0.5018], ["O", 0.3005, 0.9795, 0.6121], ["O", 0.4615, 0.6929, 0.4969], ["O", 0.803, 0.6882, 0.4374], ["O", 0.8603, 0.9077, 0.4048], ["Hf", 0.7503, 0.8143, 0.8383], ["O", 0.5511, 0.0071, 0.555], ["O", 0.7151, 0.2053, 0.7304], ["O", 0.603, 0.0661, 0.4125], ["Sr", 0.8071, 0.1468, 0.853], ["O", 0.264, 0.469, 0.9446], ["Sr", 0.5136, 0.7871, 0.4392], ["O", 0.1592, 0.2987, 0.6277], ["Sr", 0.3403, 0.0704, 0.5551], ["O", 0.6366, 0.8712, 0.4849], ["Sr", 0.1586, 0.4666, 0.4613], ["Sr", 0.9948, 0.5967, 0.6644], ["Hf", 0.5248, 0.8639, 0.5263], ["Hf", 0.8312, 0.8876, 0.9186], ["Sr", 0.7868, 0.2489, 0.9417], ["Sr", 0.0458, 0.7019, 0.8391], ["Sr", 0.2013, 0.6883, 0.7412], ["O", 0.6111, 0.8611, 0.7369], ["Sr", 0.0611, 0.5677, 0.5519], ["Sr", 0.4551, 0.5598, 0.6893], ["O", 0.4674, 0.7659, 0.6669], ["O", 0.5783, 0.6473, 0.9805], ["Sr", 0.4155, 0.3109, 0.8323], ["O", 0.9874, 0.3357, 0.7286], ["O", 0.3887, 0.2663, 0.7648], ["O", 0.1283, 0.1754, 0.8112], ["O", 0.769, 0.9634, 0.8118], ["Sr", 0.7918, 0.3297, 0.5115], ["O", 0.2912, 0.4562, 0.8542], ["O", 0.3727, 0.924, 0.5014], ["Sr", 0.4273, 0.6411, 0.836], ["O", 0.3936, 0.8314, 0.9763], ["Sr", 0.4888, 0.5999, 0.5607], ["O", 0.3771, 0.9135, 0.4065], ["O", 0.3909, 0.3496, 0.6645], ["O", 0.1111, 0.5363, 0.7861], ["O", 0.0116, 0.387, 0.5124], ["O", 0.3759, 0.7835, 0.5599], ["O", 0.0483, 0.0265, 0.4301], ["Sr", 0.8481, 0.8102, 0.7459], ["Sr", 0.4955, 0.1153, 0.9108], ["O", 0.9138, 0.9989, 0.7102], ["O", 0.8352, 0.2837, 0.5782], ["Sr", 0.0028, 0.7845, 0.4419], ["Sr", 0.2559, 0.2536, 0.9433], ["O", 0.2279, 0.7875, 0.4552], ["O", 0.6316, 0.7618, 0.5604], ["O", 0.7292, 0.8589, 0.961], ["O", 0.4182, 0.6968, 0.7421], ["Sr", 0.7784, 0.0067, 0.4624], ["Hf", 0.0001, 0.952, 0.53], ["Sr", 0.91, 0.1673, 0.759], ["O", 0.8286, 0.6936, 0.8045], ["Sr", 0.2501, 0.0216, 0.455], ["O", 0.6117, 0.2335, 0.865], ["O", 0.591, 0.4605, 0.7307], ["O", 0.5658, 0.5853, 0.418], ["Hf", 0.7807, 0.4201, 0.6066], ["O", 0.7785, 0.2424, 0.4456], ["O", 0.242, 0.5814, 0.5119], ["O", 0.6971, 0.9567, 0.6301]]}, "definitions": "The barrier for holes is the channel's valence edge less the insulator's, and that for electrons is the insulator's conduction edge less the channel's. By our own rule, the glass's valence edge passes over one filled level for every 20 anions, which in oxides usually puts it 0.2 to 0.7 eV under the highest, and with nitrogen can put it further. Its conduction edge passes over up to as many empty levels that are spread over fewer than ten atoms.", "run_times": ["r²SCAN and HSE06 on the channel's crystal in our DFT code (8 atoms): 85 s on 16 vCPUs (Intel Xeon).", "melt, quench and vibrations of the glass with PET-MAD, 6 runs (99 atoms): 2,639 to 2,759 s each on 4 vCPUs (AMD EPYC).", "r²SCAN relaxation of the glass in our DFT code, 6 runs (99 atoms): 403 to 711 s each on 16 vCPUs (AMD EPYC).", "levels of the glass in our DFT code, once with HSE06 and twice with dielectric-dependent PBE0, 6 runs (99 atoms): 349 to 619 s each on 16 vCPUs (AMD EPYC).", "melt and quench of the insulator on the channel with PET-MAD, 10 runs (232 atoms): 530 to 2,420 s each on 16 vCPUs (AMD EPYC, Intel Xeon).", "r²SCAN relaxation of the stack in our DFT code, 10 runs (232 atoms): 257 to 887 s each on 16 vCPUs (AMD EPYC, Intel Xeon)."]}